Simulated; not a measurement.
{"formula": "MgZn4O5", "space_group": "P3m1", "property": "point defect", "of": {"defect": "Al on Mg's site", "site": ["Mg", "1a", 0, 0, 0]}, "method": {"name": "r²SCAN supercell at one k-point, searched from several starting structures in PBEsol, corrected for its size, and set against HSE06's band edges", "program": "VASP 6.6.1, with our DFT code for the band edges and the permittivity, and pydefect 0.10.1 for the correction"}, "notes": ["Charges from +1 to −1 were calculated, in a supercell of 180 atoms whose images lie 9.7 Å apart. There, at one mean-value k-point, away from Γ, VASP relaxed eleven defect structures with PBEsol, and then, with r²SCAN, the best at each charge that the defect held. A relaxation stops, often at its first step in the second functional, once it is predicted to gain under 4 meV more in the first or 8 meV in the second, and that gain is counted. One that runs out of steps may have up to 50 meV left. The size correction (after Kumagai and Oba) uses a static permittivity of 8.1 to 8.7 by axis. Of two sites it is on the one that is lowest at a charge of +1, by 0.03 eV in PBEsol. Its other charges were started only there, and on another site its levels may differ.", "Only the nearest neighbours are listed, so longer bonds may be left out.", "The remaining notes are on the crystal's structure and ground state.", "The gap of an oxide of Zn, Cd, In or tetravalent Sn in r²SCAN is often half the real one."], "caution": "Some of these results are doubtful; see the notes after them.", "structure": {"cell": {"a": 3.245, "c": 25.895}, "sites": [["Mg", "1a", 0, 0, 0], ["Mg", "1a", 0, 0, 0.1993], ["Zn", "1a", 0, 0, 0.3981], ["Zn", "1a", 0, 0, 0.5985], ["Zn", "1a", 0, 0, 0.799], ["Zn", "1b", "1/3", "2/3", 0.0984], ["Zn", "1b", "1/3", "2/3", 0.2978], ["Zn", "1b", "1/3", "2/3", 0.4983], ["Zn", "1b", "1/3", "2/3", 0.6988], ["Zn", "1b", "1/3", "2/3", 0.8992], ["O", "1a", 0, 0, 0.1229], ["O", "1a", 0, 0, 0.3215], ["O", "1a", 0, 0, 0.522], ["O", "1a", 0, 0, 0.7224], ["O", "1a", 0, 0, 0.9235], ["O", "1b", "1/3", "2/3", 0.0221], ["O", "1b", "1/3", "2/3", 0.2214], ["O", "1b", "1/3", "2/3", 0.4218], ["O", "1b", "1/3", "2/3", 0.6222], ["O", "1b", "1/3", "2/3", 0.8227]], "relaxed_in": "r²SCAN", "starting_structure": "a calculated one from the Materials Project"}, "values": {"stable_charges": null, "transition_levels": null, "formation_energy_with_fermi_level_at_valence_band_top_eV": null, "formation_energy_with_fermi_level_in_mid_gap_eV": null}, "ground_state": {"method": "r²SCAN", "program": "our DFT code", "energy_above_hull_meV_per_atom": 22, "magnetic_order": "none"}, "notes_on_the_results": {"notes": ["The band edges are HSE06's, by our DFT code, 2.7 eV apart. Aligned by the mean electrostatic potential, HSE06's valence-band top lies 0.92 eV below r²SCAN's, and its conduction-band bottom 0.35 eV above r²SCAN's, whose gap is 1.45 eV with the supercell's settings. Unless it is said below, a deep level stays put while those edges move, so its depth changes by that edge's shift.", "The defect's levels aren't settled, since at a charge of −1 a run didn't finish or didn't settle.", "The study goes on without counting those runs of the defect, so none of the numbers below is settled. That leaves no calculated state at a charge of −1, though one there may be stable. It may lie far lower, so any formation energy below may be far too high, and any charge beyond those that were calculated is a guess. As the Fermi level rises through the gap, the defect's charge goes from +1 to 0. (+1/0) is shallow: no deeper state of its electron was found, and a hydrogen-like model with a calculated band mass of 0.27 free-electron masses binds it by roughly 0.054 eV.", "At a charge of +1, it has 4 O at 1.79 Å, where Mg had 4 O at 1.96 Å.", "Formation energy, not settled: −1.10 eV with the Fermi level in mid-gap (−2.47 eV at the valence-band top and 0.20 eV at the conduction-band bottom), under the conditions of growth that favour the defect most, with chemical potentials, counted from the elements at 0 K, of −3.59 eV for Al and −2.67 eV for Mg, in equilibrium with elemental Zn, solid MgO from the Materials Project, solid ZnO from the Materials Project and solid ZnAl₂O₄ from the Materials Project. Where the energy is below zero, the defect would form until it had moved the Fermi level. These energies put the crystal 22 meV per atom above its competing phases of other formulas, which is within the functional's error, so it is taken as level with them, which narrows the chemical potentials' range or fixes them.", "At a charge of −1 at least one starting structure didn't settle, or rearranged the whole cell, and is left out. At a charge of −1 the extra electrons spread widely from each of the search's usual starting structures that settled in PBEsol, whose conduction band lies too low. So four distorted starting structures were relaxed again at a k-point where that band lies 0.95 eV higher. None gave a settled structure with those electrons localised in the gap. A DX centre isn't ruled out."], "on_the_method": {"known_error": "Twenty donors' levels were 0.15 eV from measured ones on average, but the seven deeper than 0.1 eV were 0.4 off and the worst 1.4; formation energies were 0.5 eV off for Schottky and Frenkel pairs, nearly all in halides, and a like calculation of neutral oxygen vacancies was 0.8 eV off."}}, "run_times": {"this_property": ["Our DFT code, r²SCAN single point (20 atoms, 49 k-points): 9 s on 4 vCPUs (AMD EPYC).", "Our DFT code, HSE06 single point (20 atoms, 144 k-points): 2.2 min on 16 vCPUs (AMD EPYC).", "Our DFT code, r²SCAN single point with band energies (20 atoms, 144 k-points, bands at 4 k-points): 19 s on 4 vCPUs (AMD EPYC).", "Our DFT code, r²SCAN DFPT Γ-point phonons, permittivity and Born charges with their ground state (20 atoms, 144 k-points, further k-points of its own for the field's response): 92 s on 16 vCPUs (AMD EPYC).", "pydefect, finite-size charge corrections, 9 runs: 2 to 5 s each on 4 vCPUs, summing to 26 s.", "Its runs, timed or not, include those on the perfect crystal, and any on an element, but not those behind its hull of competing phases."]}}